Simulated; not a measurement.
{"formula": "Cu3N", "space_group": "Pm-3m", "property": "relaxed structure and ground state", "method": {"name": "revPBE", "program": "dft", "in_general": "The crystal is relaxed with density functional theory in a plane-wave PAW code, using revPBE, a GGA functional, with spin. DFT starts from a learned potential's guess (PET-MAD or PET-OMat) where that lies near the starting structure, and from the starting structure too where the guess goes far. A few collinear magnetic orders are tried wherever a moment survives, and the relaxation keeps the starting symmetry unless such an order lowers it. All this is at 0 K, for perfectly ordered crystals, without zero-point energy, spin–orbit coupling, a Hubbard U or long-range dispersion forces."}, "structure": {"cell": {"a": 3.859}, "sites": [["Cu", "3c", 0, 0.5, 0.5], ["N", "1b", 0.5, 0.5, 0.5]], "relaxed_in": "revPBE", "starting_structure": "a measured one from the Crystallography Open Database", "before_relaxation": {"space_group": "Pm-3m", "cell": {"a": 3.814}, "sites": [["Cu", "3c", 0, 0.5, 0.5], ["N", "1b", 0.5, 0.5, 0.5]]}}, "values": {"volume_Å3_per_atom": 14.36, "density_g_per_cm3": 5.92, "formation_energy_eV_per_atom": 0.343, "band_gap_eV": 0.31, "least_direct_gap_eV": 0.82, "magnetic_order": "none"}, "measured": ["Measured at an unlisted temperature: a = 3.814 Å (Zachwieja and Jacobs, Journal of the Less-Common Metals 161, 175, 1990; COD 1536894). The relaxed volume is 3.6% larger."], "notes_on_the_results": {"notes": ["Relaxed Cu₃N: space group Pm-3m, 4 atoms in the primitive cell, 14.36 Å³ per atom, 5.92 g/cm³", "Neighbours: Cu has 2 N at 1.93 Å (180° apart) and 8 Cu at 2.73 Å. N has 6 Cu at 1.93 Å [NCu₆ octahedron].", "Formation energy: 0.343 eV per atom, from fcc Cu (space group Fm-3m) and N₂ molecules.", "Magnetism: no moments survive from a start with parallel spins.", "Band gap (revPBE): 0.31 eV, indirect, from R to M. The least direct gap is 0.82 eV, at a point near k = (0.5, 0.5, 0.25). Here k is in the reciprocal axes of the conventional cell."]}, "run_times": {"this_calculation": ["revPBE single point, 5 runs (4 atoms): from 3 s (256 k-points, spin-polarised) to 5 s (256 k-points, light settings) on 4 vCPUs, summing to 18 s.", "revPBE relaxation (4 atoms, 686 k-points, 5 steps): 4 s on 4 vCPUs (AMD EPYC).", "revPBE single point with band energies, 2 runs (4 atoms, 500 k-points): 3 s (bands at 13 k-points) and 4 s (bands at 86 k-points) on 4 vCPUs (AMD EPYC).", "Together these used 1.9 vCPU-minutes."]}}